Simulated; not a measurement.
{"formula": "La2RhCu3Ge4", "space_group": "P-4m2", "property": "relaxed structure and formation energy", "method": {"name": "r²SCAN", "program": "dft", "known_error": "On alloys and other crystals with few anions or none in our tests, it missed measured formation enthalpies by 0.05 eV per atom and volumes by 1.5% on average. Its competing phases and elements may have used any of our builds. Put on one zero, their energies agreed within 0.13 meV per atom in nine of ten, but about one magnetic run in fifty ended in another state."}, "notes": ["A learned potential took the relaxation's first steps, and DFT finished it. No distortion of lower symmetry was looked for, except any that an order of spins or orbitals brings, so the crystal may be unstable against one.", "The hull is built from a list of measured and predicted phases of these elements, in the same method. Most of those were relaxed by a learned potential and then loosely by DFT, which in a few left the potential's cell as it was.", "In our tests the cohesive energies of 22 transition metals missed by 0.4 eV per atom on average, and a compound carries its elements' errors in proportion.", "The states at the Fermi level are averaged over about 0.1 eV.", "A label such as Cu1 counts that element's sites, in the structure's order.", "The formation energy is relative to double hcp La, fcc Rh, fcc Cu and diamond Ge.", "Our list of phases has no other structure of this formula, so none was compared."], "structure": {"cell": {"a": 4.272, "c": 10.007}, "sites": [["La", "2g", 0, 0.5, 0.251], ["Rh", "1a", 0, 0, 0], ["Cu", "1b", 0.5, 0.5, 0], ["Cu", "2g", 0, 0.5, 0.6261], ["Ge", "1c", 0.5, 0.5, 0.5], ["Ge", "1d", 0, 0, 0.5], ["Ge", "2g", 0, 0.5, 0.8723]], "relaxed_in": "r²SCAN", "before_relaxation": {"source": "a calculated one from the Alexandria database", "space_group": "P-4m2", "cell": {"a": 4.319, "c": 9.997}, "sites": [["La", "2g", 0, 0.5, 0.2502], ["Rh", "1a", 0, 0, 0], ["Cu", "1b", 0.5, 0.5, 0], ["Cu", "2g", 0, 0.5, 0.6264], ["Ge", "1c", 0.5, 0.5, 0.5], ["Ge", "1d", 0, 0, 0.5], ["Ge", "2g", 0, 0.5, 0.8723]]}}, "values": {"formation_energy_eV_per_atom": -0.627, "energy_above_hull_meV_per_atom": 66, "cohesive_energy_eV_per_atom": 4.68, "band_gap_eV": 0.0, "states_at_fermi_level_per_eV_per_atom": 0.54, "unenhanced_sommerfeld_coefficient_mJ_per_K2_per_mol_of_atoms": 1.28, "density_g_per_cm3": 7.84, "volume_Å3_per_atom": 18.26, "magnetic_order": "none", "dimensions_of_bonding": 3, "is_polar": false, "nearest_neighbours_Å": {"Cu–Ge": 2.46, "Rh–Ge": 2.49, "La–Cu": 3.26}, "neighbours": {"La": "6 Cu (4 at 3.26 and 2 at 3.30 Å), 8 Ge (4 at 3.26 and 4 at 3.28 Å) and 2 Rh at 3.30 Å [1 more Ge at 3.79 Å]", "Rh": "4 Ge at 2.49 Å, 4 Cu at 3.02 Å and 4 La at 3.30 Å", "Cu1": "4 Ge at 2.49 Å, 4 Rh at 3.02 Å and 4 La at 3.30 Å", "Cu2": "5 Ge (1 at 2.46 and 4 at 2.48 Å) and 4 La at 3.26 Å", "Ge1 and Ge2": "4 Cu at 2.48 Å, 4 Ge at 3.02 Å and 4 La at 3.28 Å", "Ge3": "3 Cu (1 at 2.46 and 2 at 2.49 Å), 2 Rh at 2.49 Å and 4 La at 3.26 Å [1 more La at 3.79 Å]"}, "shortest_distances_of_other_pairs_Å": {"Cu–Cu": 3.94}, "lowest_mixture_of_other_formulas": [{"formula": "LaCu2Ge2", "space_group": "I4/mmm", "share_of_atoms": 0.75, "formation_energy_eV_per_atom": -0.601, "structure_is_from": "the Materials Project"}, {"formula": "LaRh2Ge2", "space_group": "I4/mmm", "share_of_atoms": 0.25, "formation_energy_eV_per_atom": -0.967, "structure_is_from": "the Materials Project"}], "energy_above_that_mixture_meV_per_atom": 66}, "notes_on_the_results": {"notes": ["No lower state came from starting with parallel or opposed spins. The first, coarse run had moments, which died in the relaxation."]}, "run_times": {"relaxation_and_ground_state": ["The learned potential PET-MAD, first guess at the structure, which DFT may not use (10 atoms): 10 s on 4 vCPUs (AMD EPYC).", "r²SCAN single point, 9 runs (10 atoms): from 11 s (192 k-points, light settings) to 35 s (486 k-points) on 4 vCPUs (AMD EPYC), summing to 2.9 min.", "r²SCAN single point, 3 runs (20 atoms, spin-polarised, light settings): from 19 s (100 k-points) to 36 s (128 k-points) on 16 vCPUs (AMD EPYC), summing to 76 s.", "r²SCAN relaxation, 3 runs (10 atoms, 5 steps): from 22 s (486 k-points) to 23 s (216 k-points, spin-polarised) on 16 vCPUs (AMD EPYC), summing to 68 s.", "r²SCAN single point with band energies (10 atoms, 256 k-points, bands at 126 k-points): 14 s on 16 vCPUs (AMD EPYC).", "Together these used 54 vCPU-minutes."]}}